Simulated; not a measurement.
{"formula": "TiOBr", "space_group": "Pmmn", "property": "phonon spectrum", "method": {"name": "harmonic phonons by finite displacements in r²SCAN+U+rVV10", "program": "The DFT code for the forces and phonopy 4.13 for the interpolation, with our own scripts for the force constants and sums", "known_error": "In our tests of r²SCAN on magnetic insulators, mostly with a U, the highest optical frequency at Γ, without any longitudinal shift, was typically 1% from the measured one and at worst 35% (17 crystals), and the entropy, which lacks the spins' part, up to 22% too low (4)."}, "notes": ["The force constants are from frozen waves at 8 distinct wavevectors, on a superlattice that is at least 7 Å across.", "Its magnetic state has less symmetry than its space group, as has any distortion that comes with it, which can split modes, and where it makes two kinds of one named point, the softer is listed.", "The LO–TO splitting is from Born charges and ε∞ found by perturbation theory with PBEsol+U, on the crystal as relaxed in PBEsol+U, with a U of 4 eV on Ti, so the longitudinal modes and the highest frequency are less sure than the rest.", "The optical frequencies at Γ are without the shift of the longitudinal modes.", "The sums over the modes are given whether or not the crystal survives to each temperature, and leave out anharmonicity, thermal expansion and the spins' part.", "An instability between the calculated wavevectors could be missed, as could a weak one to a uniform strain.", "The Debye temperature is that of a Debye spectrum with the same mean frequency, and can lie far from the usual one, which rests on the sound waves.", "Wavevectors q are in the reciprocal axes of the conventional cell.", "The remaining notes are on the crystal's structure and ground state.", "r²SCAN+U+rVV10 can choose the wrong magnetic order, or give one to a crystal that really has none.", "A U can give moments to a compound with one d electron that really has none, as it does the metal SrVO₃, and VO₂, whose ions really pair."], "caution": "Some of these results are doubtful; see the notes after them.", "structure": {"origin_choice": 2, "cell": {"a": 3.522, "b": 3.777, "c": 8.505}, "sites": [["Ti", "2a", 0.25, 0.25, 0.1106], ["O", "2b", 0.25, 0.75, 0.0495], ["Br", "2b", 0.25, 0.75, 0.6706]], "relaxed_in": "r²SCAN+U+rVV10 (U = 1.4 eV on Ti)", "starting_structure": "a measured one from the Crystallography Open Database"}, "values": {"has_imaginary_modes": false, "highest_frequency_cm-1": 749, "optical_frequencies_at_gamma_cm-1": [57, 71, 102, 141, 192, 214, 242, 249, 260, 320, 386, 410, 412, 466, 578], "highest_longitudinal_frequency_at_gamma_cm-1": 704, "frequencies_at_zone_boundary_cm-1": {"q = (0, 0, 1/2)": [23, 25, 38, 48, 74, 97, 133, 194, 214, 241, 257, 260, 319, 387, 410, 412, 521, 578], "q = (1/2, 0, 0)": [40, 41, 118, 118, 146, 146, 169, 174, 224, 225, 281, 281, 347, 348, 416, 419, 493, 493], "q = (1/2, 0, 1/2)": [41, 41, 123, 123, 140, 140, 169, 174, 226, 227, 280, 280, 348, 349, 417, 420, 493, 493], "q = (1/2, 1/2, 1/2)": [81, 81, 129, 129, 148, 148, 238, 238, 239, 239, 306, 306, 316, 316, 417, 417, 694, 694], "q = (1/2, 1/2, 0)": [82, 82, 129, 129, 148, 148, 238, 238, 238, 238, 306, 306, 316, 316, 418, 418, 694, 694], "q = (0, 1/2, 1/2)": [82, 82, 88, 88, 110, 110, 223, 223, 258, 258, 329, 329, 337, 337, 410, 410, 728, 728], "q = (0, 1/2, 0)": [86, 86, 88, 88, 107, 107, 223, 223, 257, 257, 329, 329, 337, 337, 410, 410, 728, 728]}, "dispersion_cm-1": {"(ζ, 0, 0)": {"ζ = 0": [0, 0, 0, 57, 71, 102, 141, 195, 214, 242, 249, 320, 386, 410, 411, 417, 466, 578], "ζ = 1/8*": [31, 33, 55, 59, 81, 112, 137, 199, 211, 234, 261, 315, 371, 403, 417, 429, 457, 571], "ζ = 1/4*": [42, 50, 68, 103, 113, 127, 136, 203, 210, 228, 278, 297, 354, 384, 434, 435, 437, 553], "ζ = 3/8*": [41, 44, 105, 116, 131, 146, 149, 189, 216, 235, 270, 291, 348, 360, 420, 427, 461, 525], "ζ = 1/2": [40, 41, 118, 118, 146, 146, 169, 174, 224, 225, 281, 281, 347, 348, 416, 419, 493, 493]}, "(0, ζ, 0)": {"ζ = 0": [0, 0, 0, 57, 79, 102, 141, 192, 214, 242, 249, 260, 320, 386, 410, 466, 578, 704], "ζ = 1/8": [21, 35, 52, 64, 101, 111, 159, 196, 234, 240, 263, 264, 320, 380, 405, 432, 619, 733], "ζ = 1/4*": [38, 62, 70, 74, 98, 129, 205, 235, 236, 238, 280, 321, 332, 367, 390, 402, 649, 744], "ζ = 3/8*": [76, 79, 82, 85, 94, 123, 215, 230, 242, 268, 306, 314, 360, 367, 389, 393, 693, 747], "ζ = 1/2": [86, 86, 88, 88, 107, 107, 223, 223, 257, 257, 329, 329, 337, 337, 410, 410, 728, 728]}, "(0, 0, ζ)": {"ζ = 0": [0, 0, 0, 57, 71, 102, 141, 192, 214, 242, 255, 260, 320, 386, 410, 411, 517, 578], "ζ = 1/8*": [8, 9, 14, 55, 72, 101, 140, 192, 214, 242, 255, 260, 320, 386, 410, 412, 517, 578], "ζ = 1/4*": [15, 17, 26, 53, 73, 99, 137, 193, 214, 241, 256, 260, 320, 386, 410, 412, 519, 578], "ζ = 3/8*": [21, 23, 35, 49, 74, 97, 134, 193, 214, 241, 256, 260, 319, 387, 410, 412, 520, 578], "ζ = 1/2": [23, 25, 38, 48, 74, 97, 133, 194, 214, 241, 257, 260, 319, 387, 410, 412, 521, 578]}}, "density_of_states": {"bin_width_cm-1": 40, "percent_of_modes": [1, 11, 12, 11, 2, 11, 10, 9, 8, 8, 5, 1, 1, 1, 2, 2, 2, 3, 1]}, "mean_frequency_cm-1": 267, "mean_frequency_by_element_cm-1": {"Ti": 262, "O": 421, "Br": 120}, "debye_temperature_of_the_mean_frequency_K": 513, "widest_gap_cm-1": 0, "zero_point_energy_meV_per_atom": 49.7, "vibrational_free_energy_meV_per_atom": {"50 K": 49, "100 K": 46, "200 K": 32, "298 K": 9, "600 K": -101, "1000 K": -305}, "vibrational_entropy_J_per_K_mol_atoms": {"50 K": 3.0, "100 K": 8.5, "200 K": 18.7, "298 K": 26.5, "600 K": 42.4, "1000 K": 54.8}, "isochoric_heat_capacity_J_per_K_mol_atoms": {"50 K": 5.2, "100 K": 11.1, "200 K": 18.2, "298 K": 21.1, "600 K": 23.8, "1000 K": 24.5}, "isochoric_specific_heat_at_298_K_J_per_g_K": 0.441, "mean_on_site_force_constant_N_per_m": {"Ti": 229, "O": 191, "Br": 88}, "rms_displacement_along_one_axis_at_298_K_Å": null, "rms_displacement_along_one_axis_at_0_K_Å": null, "rms_displacement_by_axis_at_298_K_Å": null}, "measured": ["Measured: highest zone-centre phonon 598 cm⁻¹ (single crystal, 100 K, polarized Raman scattering)."], "ground_state": {"method": "r²SCAN+U+rVV10", "program": "dft", "energy_above_hull_meV_per_atom": 0, "magnetic_order": "antiferromagnetic"}, "notes_on_the_results": {"notes": ["No mode is imaginary at the wavevectors that were calculated. Between them the interpolation dips to 17i cm⁻¹ in a few modes, which is probably its own error. Calculated directly at q = (0, 1/8, 0), where it gave 17i, the lowest mode is 21 cm⁻¹.", "The zone's boundary is listed only where a wave doubles the cell. The softest mode there has 47% of its kinetic energy on Br, 40% on Ti and 13% on O, and moves the atoms mostly along b.", "The spectrum has no gap wider than 6 cm⁻¹.", "The displacements are unsettled and may be far off, and the sums at 50 to 200 K are less sure than the rest, since they rest on the longest waves, which the interpolation makes too soft.", "The forces are those of its calculated antiferromagnetic order at 0 K.", "The dispersion's lines are in the reciprocal axes of the conventional cell, and run from Γ up to the wave that doubles the primitive cell. A point with * is interpolated, which is least sure for the lowest branches, and can make a real mode imaginary. At ζ = 0 the longitudinal modes have their shift for that direction. On a superlattice under 10 Å across, a low mode with * can be off by half or more, as one was in our test of HfVGe. The moments make some equivalent directions unlike. Each line is only one of those, and its indices don't say which. Here the interpolation may well make the lowest modes too soft."]}, "run_times": {"this_property": ["r²SCAN+U+rVV10 single point, 57 runs (spin-polarised): from 10 s (12 atoms, 96 k-points) to 2.7 min (96 atoms, 18 k-points) on 16 vCPUs (AMD EPYC), summing to 31 min.", "PBEsol+U single point, 4 runs (12 atoms, spin-polarised): from 6 s (24 k-points, light settings) to 8 s (40 k-points) on 4 vCPUs (AMD EPYC), summing to 28 s.", "PBEsol+U search for the lowest filling of the orbitals, 2 runs (12 atoms, 12 k-points, spin-polarised, light settings): 3 to 37 s each on 4 vCPUs (AMD EPYC).", "PBEsol+U relaxation (12 atoms, 40 k-points, spin-polarised, 8 steps): 26 s on 4 vCPUs (AMD EPYC).", "PBEsol+U relaxation (12 atoms, 168 k-points, spin-polarised, 2 steps): 12 s on 16 vCPUs (AMD EPYC).", "PBEsol+U single point with band energies, 3 runs (12 atoms, 168 k-points, spin-polarised): from 9 s (bands at 27 k-points) to 14 s (bands at 96 k-points) on 16 vCPUs (AMD EPYC), summing to 34 s.", "PBEsol+U DFPT permittivity and Born charges with their ground state (12 atoms, 72 k-points, further k-points of its own for the field's response, spin-polarised): 35 s on 16 vCPUs (AMD EPYC).", "phonopy, phonon spectrum and thermal properties from given force constants (6 atoms): 2 s on 4 vCPUs (AMD EPYC).", "phonopy, phonon density of states from given force constants (6 atoms): 2 s on 4 vCPUs (AMD EPYC).", "phonopy, phonon dispersion from given force constants (6 atoms): 2 s on 4 vCPUs (AMD EPYC).", "Together these used 8.6 vCPU-hours."]}}